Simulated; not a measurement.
{"formula": "BiBO3", "space_group": "P2_1/c", "property": "point defect", "of": {"defect": "interstitial H"}, "method": {"name": "r²SCAN supercell at one k-point, searched from several starting structures in PBEsol, corrected for its size, and set against HSE06's band edges", "program": "VASP 6.6.1, with our DFT code for the band edges and the permittivity, and pydefect 0.10.1 for the correction", "known_error": "Hydrogen's levels were 0.07 eV from measured ones on average in eight semiconductors, though in wide gaps it came out deep where a shallow state is also seen; formation energies were 0.5 eV off for Schottky and Frenkel pairs, nearly all in halides, and a like calculation of neutral oxygen vacancies was 0.8 eV off."}, "notes": ["Charges from +1 to −1 were calculated, in a supercell of 80 atoms whose images lie 10.1 Å apart. There, at one mean-value k-point, away from Γ, VASP relaxed twelve defect structures with PBEsol, and then, with r²SCAN, the best at each charge that the defect held. A relaxation stops, often at its first step in the second functional, once it is predicted to gain under 4 meV more in the first or 8 meV in the second, and that gain is counted. One that runs out of steps may have up to 50 meV left. The size correction (after Kumagai and Oba) uses a static permittivity of 12 to 24 by axis.", "Only its likeliest places were calculated, so a lower one may have been missed. Only the nearest neighbours are listed, so longer bonds may be left out. In such a compound of Bi, HSE06's gap may be too wide as well as too narrow, and the levels' depths err with it. The edges' error also passes into the formation energies of charged states, and of those with a shallow or localised carrier.", "The remaining notes are on the crystal's structure and ground state.", "With spin–orbit coupling a gap in r²SCAN is usually too narrow, so it needn't be nearer the real one than the gap without."], "structure": {"cell": {"a": 6.616, "b": 5.052, "c": 8.321, "beta": 109.25}, "sites": [["Bi", "4e", 0.2414, 0.2395, 0.1237], ["B", "4e", 0.2895, 0.7472, 0.8878], ["O", "4e", 0.1651, 0.6229, 0.4663], ["O", "4e", 0.2614, 0.0223, 0.363], ["O", "4e", 0.4296, 0.615, 0.3281]], "relaxed_in": "r²SCAN", "starting_structure": "a measured one from the Crystallography Open Database"}, "values": {"host_band_gap_eV": 4.43, "stable_charges": [1, -1], "transition_levels": [{"charges": "+1/-1", "above_valence_band_eV": 2.74, "below_conduction_band_eV": 1.69}], "formation_energy_with_fermi_level_at_valence_band_top_eV": {"+1": -1.23, "0": 2.21, "-1": 4.25}, "formation_energy_with_fermi_level_in_mid_gap_eV": 0.99, "growth_for_these_energies": {"favours_the_defect": "most", "chemical_potentials_from_elements_at_0_K_eV": {"H": -0.71}, "in_equilibrium_with": ["H₂ gas at 1000 K and 1 bar"]}}, "ground_state": {"method": "r²SCAN", "program": "our DFT code", "energy_above_hull_meV_per_atom": 0, "magnetic_order": "none"}, "notes_on_the_results": {"notes": ["Aligned by the mean electrostatic potential, HSE06's valence-band top lies 0.51 eV below r²SCAN's, and its conduction-band bottom 0.25 eV above r²SCAN's, whose gap is 3.67 eV with the supercell's settings. These values leave out spin–orbit coupling, which narrows the ground state's gap by 0.46 eV. Unless it is said below, a deep level stays put while those edges move, so its depth changes by that edge's shift.", "The level (+1/−1) takes more than one electron at once (negative U), and there the charge 0 lies 0.70 eV higher.", "At a charge of +1, it has 2 O at 1.10 to 1.34 Å. At a charge of −1, it has 1 B at 1.28 Å.", "H₂ is taken as no richer than at 1000 K and 1 bar, and all else is at 0 K. Steam and hydrogen's other gaseous compounds are counted only as solids at 0 K, so in a crystal that hydrogen reduces easily the true formation energy is higher. With the Fermi level less than 1.23 eV above the valence-band top, or less than 0.18 eV below the conduction-band bottom, its energy is below zero, so it would form until it had pushed the Fermi level back.", "The remaining notes are on the crystal's structure and ground state.", "Without spin–orbit coupling, a wide gap in r²SCAN of an oxide of Bi is typically within about 10% of the measured edge of absorption."]}, "run_times": {"this_property": ["Our DFT code, r²SCAN single point, 2 runs (20 atoms): 7 s (36 k-points) and 19 s (150 k-points) on 4 vCPUs.", "Our DFT code, HSE06 single point with band energies (20 atoms, 24 k-points, bands at 3 k-points): 1.8 min on 16 vCPUs (Intel Xeon).", "Our DFT code, r²SCAN single point with band energies (20 atoms, 72 k-points, bands at 4 k-points): 21 s on 4 vCPUs (AMD EPYC).", "Our DFT code, r²SCAN DFPT Γ-point phonons, permittivity and Born charges with their ground state (20 atoms, 36 k-points, further k-points of its own for the field's response): 41 s on 16 vCPUs (AMD EPYC).", "pydefect, finite-size charge corrections, 13 runs: 2 to 4 s each on 4 vCPUs (AMD EPYC), summing to 30 s.", "Its runs, timed or not, include those on the perfect crystal, and any on an element, but not those behind its hull of competing phases."]}}